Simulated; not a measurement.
{"formula": "BaTb2S4", "space_group": "Pnma", "property": "point defect", "of": {"defect": "K on Ba's site"}, "method": {"name": "DD-RSH-CAM supercell at one k-point, with the atoms held where r²SCAN+rVV10 left them after a search in PBEsol, and corrected for its size", "program": "VASP 6.6.1, with our DFT code for the band gap and the permittivities, and pydefect 0.10.1 for the correction", "known_error": "Four deep acceptors' levels were 0.4 to 1.2 eV deeper than measured."}, "notes": ["Charges from +1 to −1 were calculated, in a supercell of 84 atoms whose images lie 12.1 Å apart. There, at one mean-value k-point, away from Γ, VASP relaxed ten defect structures with PBEsol, and then, with r²SCAN+rVV10, the best at each charge that the defect held. A relaxation stops, often at its first step in the second functional, once it is predicted to gain under 4 meV more in the first or 8 meV in the second, and that gain is counted. One that runs out of steps may have up to 50 meV left. The size correction (after Kumagai and Oba) uses a static permittivity of 13.7 to 15.5 by axis.", "This K has no valence electron left to give once the defect's charge is −1, so at +1 the further holes are on the host's atoms. Only the nearest neighbours are listed, so longer bonds may be left out.", "The remaining notes are on the crystal's structure and ground state.", "Tb is calculated as trivalent, with its 4f electrons held in the core, so their moment and levels are left out. Its PAW file is pslibrary's, regenerated with an added f projector that was set by agreement with VASP.", "The gap in r²SCAN+rVV10 is usually too narrow, but the 4f levels that are left out, above all Pr's and Tb's, can really lie inside a wide gap, and make the real one narrower still."], "structure": {"cell": {"a": 12.22, "b": 4.044, "c": 14.525}, "sites": [["Ba", "4c", 0.2432, 0.25, 0.1614], ["Tb", "4c", 0.0697, 0.25, 0.392], ["Tb", "4c", 0.0781, 0.25, 0.8979], ["S", "4c", 0.0808, 0.25, 0.5781], ["S", "4c", 0.2916, 0.25, 0.8345], ["S", "4c", 0.3737, 0.25, 0.5229], ["S", "4c", 0.4791, 0.25, 0.2827]], "relaxed_in": "r²SCAN+rVV10", "starting_structure": "a calculated one from the Materials Project"}, "values": {"host_band_gap_eV": 3.04, "stable_charges": [1, -1], "transition_levels": [{"charges": "+1/-1", "above_valence_band_eV": 0.64, "below_conduction_band_eV": 2.4}]}, "ground_state": {"method": "r²SCAN+rVV10", "program": "our DFT code", "energy_above_hull_meV_per_atom": 0, "magnetic_order_without_4f_moments": "none"}, "notes_on_the_results": {"notes": ["VASP then ran DD-RSH-CAM on three of the defect's structures and on the perfect cell, with the atoms held. Those are the states that were stable in r²SCAN or might become so, and the hybrid hasn't tested any other charge. The valence-band top is the perfect cell's highest level, moved by r²SCAN's step from its k-point to the true top, and the gap of 3.0 eV is DD-RSH-CAM's by our DFT code. The 4f electrons of Tb are held in the core, so any band edge, level or trapping that they would bring is left out. DD-RSH-CAM's share of exact exchange falls from 100% at short range to 18% at long range, which is the inverse of the crystal's electronic permittivity, and is half way between at 0.4 Å.", "As the Fermi level rises through the gap, the defect's charge goes from +1 to −1. (+1/−1) lies 0.64 eV above the valence-band top and 2.40 eV below the conduction-band bottom. It takes more than one electron at once (negative U), and there the charge 0 lies 0.40 eV higher.", "Counting from the valence-band top, the study from r²SCAN+rVV10's energies, in HSE06's gap of 2.6 eV, has (+1/−1) at 0.21 eV. That puts (+1/−1) 2.37 eV below HSE06's conduction-band bottom.", "At a charge of −1, it has 8 S at 3.22 to 3.44 Å and 1 Tb at 3.90 Å, where Ba had 8 S at 3.19 to 3.38 Å and 1 Tb at 3.96 Å. At a charge of +1, it has 8 S at 3.04 to 3.37 Å, where Ba had 8 S at 3.19 to 3.38 Å, and one S atom has moved 1.0 Å off its site, and two S have formed a bond of 2.13 Å."]}, "run_times": {"this_property": ["Our DFT code, r²SCAN DFPT permittivity and Born charges with their ground state (28 atoms, 24 k-points, 160-point k-mesh for the field's response in a reduced basis): 13 min on 16 vCPUs (AMD EPYC).", "Our DFT code, RPA@r²SCAN dielectric matrix at one q-point with its ground state (28 atoms, 2 k-points, 2,995 empty bands, 100 eV screening cutoff): 4.3 min on 16 vCPUs (Intel Xeon).", "Our DFT code, DD-RSH-CAM single point (28 atoms, 12 k-points): 2.9 min on 32 vCPUs (Intel Xeon).", "Our DFT code, r²SCAN single point (28 atoms, 12 k-points): 29 s on 4 vCPUs (Intel Xeon).", "Our DFT code, r²SCAN single point (28 atoms, 81 k-points): 12 s on 16 vCPUs (Intel Xeon).", "Our DFT code, r²SCAN single point with band energies (28 atoms, 12 k-points, bands at 45 k-points): 22 s on 16 vCPUs (Intel Xeon).", "Our DFT code, r²SCAN single point with band energies, 2 runs (28 atoms, bands at 4 k-points): 35 s (24 k-points) and 40 s (12 k-points) on 4 vCPUs (Intel Xeon).", "Our DFT code, HSE06 single point (28 atoms, 12 k-points): 2.6 min on 32 vCPUs (Intel Xeon).", "Our DFT code, r²SCAN DFPT Γ-point phonons, permittivity and Born charges with their ground state (28 atoms, 24 k-points, 160-point k-mesh for the field's response in a reduced basis): 34 min on 16 vCPUs (Intel Xeon).", "pydefect, finite-size charge corrections, 20 runs: 2 to 5 s each on 4 vCPUs (AMD EPYC), summing to 54 s.", "Its runs, timed or not, include those on the perfect crystal, and the semilocal search for the defect's structures."]}}